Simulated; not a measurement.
{"film": "amorphous Ga–Zn oxide (Ga:Zn = 1:2)", "defect": "one added H", "method": "Plane-wave PAW DFT in VASP 6.6.1, with the potentials In_d, Ga_d_GW, Zn, O and H, at 450 eV, in a periodic amorphous cell of about 72 metal atoms, made self-consistent at the one k-point (¼, ¼, ¼). Each run begins with a rough one in PBEsol, which in a charged cell gives a BRMIX warning, as it starts from neutral atoms. Every run is a single point at a structure that r²SCAN relaxed in our DFT code, in a cell that a learned potential had quenched. A defect's structure is a minimum from a search about one site. It needn't be the lowest there, nor its charge the stable one. The cell has one defect for about 100 O, and a uniform background cancels any charge. Its O are matched to the perfect film's by the least movement, which also names any vacant site, and a distance from the defect is from the nearest of that site and its H. r²SCAN and LAK are meta-GGAs, and HSE06 is a screened hybrid. A quadrupole coupling, as NMR sees it, is C_Q = eQV_zz/h, where V_zz is the largest principal value in size of the electric field gradient at the nucleus, with the atoms at rest and no spin. η is that tensor's asymmetry, from 0 to 1, and near 1 the sign of C_Q means little. Q is 2.85783 for ²H, −25.58 for ¹⁷O, 772 for ¹¹⁵In, 107 for ⁷¹Ga and 122 for ⁶⁷Zn, in mb (Pyykkö, Mol. Phys. 116, 1328, 2018), the last good to 8%. The cores are frozen, so their polarisation is left out. The atoms described are any H, any hydroxyl's O, the nearest metal to any H on metal and, where electrons are trapped, the nearby metal or pair of metals whose spheres gain most s electrons in r²SCAN. Beside an H, those must also match the metals that hold the electrons in our DFT code. If that leaves no O or no metal, the most changed one is added, which is that within 4 Å whose 1s level the defect moves most, up or down. In, Ga and Zn count as bonded to O within 2.65, 2.35 and 2.5 Å, and to H within 2.45, 2.2 and 2.25, and H to O within 1.3.", "film's_making": "The film is modelled by 7 cubic, periodic and stoichiometric cells of 156 atoms, with no surface and no hydrogen of their own. A learned potential cooled each from a melt, at 30 K/ps from 1,900 to 700 K, at no pressure. Most compositions were cooled more slowly, but those like this one then tend to crystallise. 1 more of this film's cells was dropped for beginning to crystallise. r²SCAN relaxed the cells to zero pressure, though a cube keeps a shear stress of about 1 GPa, and aged them: it put a vacancy (neutral, and +2) or a proton at each O, or a hydride beside each metal atom, relaxed, undid that and relaxed again, and kept any form that was over 0.04 eV lower with no O–O or metal–metal bond. A wider search can still find lower ones. A sputtered or ALD film isn't made so, and its structure may differ.", "known_errors": "Against PySCF's r²SCAN with all electrons in 11 small molecules, the gradients at In, Ga and Zn were on average 10 to 12% too small with the usual potentials, and 2 to 4% with semicore ones, which free the next s and p shells. With either they were about 4% too small at O, and 3% too large at H. In four cells of amorphous InGaZnO₄, semicore potentials raised In's by 10%, Ga's by 9% and Zn's by 4%. No value here is corrected for that. In five defects' cells with the usual potentials, a cutoff of 600 eV or four k-points moved an element's in r²SCAN by under 1% on average. No larger cell was tried, and no second code has repeated a film.", "lab_check": "Against seven measured couplings of Zn, Ga and O in crystalline oxides and hydroxides, r²SCAN's median miss was 20%, which misses our bar of 15%, LAK's 20% and HSE06's 18%. r²SCAN's were 20 to 26% too small at three Ga, 43% at the one Zn, and up to 17% too large at three O. With semicore potentials, which we tried afterwards, its median miss was 18%. We found none at In or H, or in a film.", "series": "Quadrupole couplings: added H atoms in amorphous Ga–Zn oxide (Ga:Zn = 1:2)", "cell": {"name": "cell 4, site 120", "atoms_with_no_defect": "Ga24 Zn48 O84", "side_Å": 12.56, "film's_density_g/cm³": 5.14}, "charge": "−1", "hydrogen_is": "a hydroxyl", "atoms_within_4_Å_of_the_defect_or_described_below,_by_their_numbers_in_this_cell,_xyz_in_Å": "H 156: 0.00 0.00 0.00; O 149: -0.53 0.84 0.26; O 137: 0.73 -1.14 -0.53; Zn 59: 1.03 1.95 0.35; Zn 64: -2.35 -0.34 0.56; Zn 69: -0.39 -1.01 -2.20; Zn 26: -0.40 -2.56 0.21; Zn 28: -1.61 1.71 -1.23; Ga 17: 2.50 -0.79 -0.46; O 103: -1.87 -1.84 -0.95; O 76: 2.74 0.91 0.35; O 120: -0.02 -2.15 2.11; O 111: -1.21 0.65 -2.79; O 78: -1.99 -0.17 2.59; Zn 44: 0.13 -0.64 3.31; O 122: -3.25 1.14 -0.31; O 131: 1.71 0.49 3.13; O 96: 3.13 -1.79 0.98; O 110: 0.92 -2.10 -3.00; O 72: 1.05 3.19 1.82; Zn 45: 3.20 -0.08 2.11; O 135: -1.43 3.56 -0.81; O 121: 1.91 3.35 -0.93; Ga 14: 2.47 -5.16 1.14; Zn 29: 1.77 -3.02 1.97", "about_this_form": ["A wider search in r²SCAN has since found a lower form at this site and charge.", "Its H is bonded as at charge +1, and metals nearby trap the two further electrons. Except in Ga-rich films with no In, such forms nearly always lie over their site's form at +1 in HSE06, even with the Fermi level at the conduction edge.", "The film doesn't go back once this defect is undone, so its changes include a lasting rearrangement."], "nuclei": [{"nucleus": "²H of atom 156", "is": "a hydroxyl's H", "neighbours_(and_how_many_O_each_metal_has)": "nearest O at 1.027 and 1.45 Å; its O has Zn at 1.91 Å (4 O), Zn at 2.03 Å (4 O), Zn at 2.19 Å (5 O)", "C_Q_MHz": {"r²SCAN": 0.134, "LAK": 0.128, "HSE06": 0.133}, "η": {"r²SCAN": 0.17, "LAK": 0.18, "HSE06": 0.17}}, {"nucleus": "¹⁷O of atom 149", "is": "a hydroxyl's O", "neighbours_(and_how_many_O_each_metal_has)": "Zn at 1.91 Å (4 O), Zn at 2.03 Å (4 O), Zn at 2.19 Å (5 O); H at 1.027 Å", "from_the_defect_Å": 1.03, "in_the_perfect_film": "Zn at 1.87 Å (4 O), Zn at 1.96 Å (4 O), Zn at 2.03 Å (4 O), Zn at 2.06 Å (4 O)", "moved_from_there_Å": 0.65, "in_the_perfect_film_in_r²SCAN": {"C_Q_MHz": -2.73, "η": 0.4}, "C_Q_MHz": {"r²SCAN": 4.0, "LAK": 3.98, "HSE06": 4.08}, "η": {"r²SCAN": 0.38, "LAK": 0.49, "HSE06": 0.38}}, {"nucleus": "⁷¹Ga of atom 14", "is": "a metal with a share of the trapped electrons", "neighbours": "O at 1.88, 1.95 and 1.97 Å; nearest metal Zn at 2.40 Å", "from_the_defect_Å": 5.83, "in_the_perfect_film": "O at 1.86, 1.87, 1.87 and 1.92 Å; nearest metal Zn at 2.83 Å", "moved_from_there_Å": 0.38, "s_electrons_gained_in_r²SCAN": 0.15, "in_the_perfect_film_in_r²SCAN": {"C_Q_MHz": 22.8, "η": 0.48}, "C_Q_MHz": {"r²SCAN": -31.1, "LAK": -32.5, "HSE06": -32.6}, "η": {"r²SCAN": 0.51, "LAK": 0.49, "HSE06": 0.5}}, {"nucleus": "⁶⁷Zn of atom 29", "is": "a metal with a share of the trapped electrons", "neighbours": "O at 1.94, 2.00 and 2.09 Å; nearest metal Ga at 2.40 Å", "from_the_defect_Å": 4.02, "in_the_perfect_film": "O at 1.99, 2.00, 2.00, 2.12 and 2.23 Å; nearest metal Ga at 2.83 Å", "moved_from_there_Å": 0.11, "s_electrons_gained_in_r²SCAN": 0.11, "in_the_perfect_film_in_r²SCAN": {"C_Q_MHz": 16.2, "η": 0.34}, "C_Q_MHz": {"r²SCAN": -19.0, "LAK": -19.8, "HSE06": -20.4}, "η": {"r²SCAN": 0.29, "LAK": 0.27, "HSE06": 0.27}}], "other_atoms_within_4_Å": {"columns": "the atom (and its neighbours), its distance from the defect in Å, C_Q in MHz in the perfect film in r²SCAN, the same here in r²SCAN, LAK and HSE06, and η here in r²SCAN", "rows": ["O 137 (GaZn2, was GaZn3) 1.45 5.29 -3.99 -3.73 -4.14 0.87", "Zn 59 (4 O) 2.23 28.6 21.3 21.7 21.8 0.54", "Zn 64 (5 O, was 4 O) 2.44 -22.8 11.1 11.3 11.1 0.89", "Zn 69 (4 O) 2.46 15.6 27.0 27.4 27.6 0.85", "Zn 26 (4 O) 2.60 -21.4 35.8 36.4 36.3 0.29", "Zn 28 (4 O) 2.65 -22.4 17.7 18.1 18.4 0.83", "Ga 17 (4 O) 2.67 -17.9 16.2 16.2 16.8 0.57", "O 103 (GaZn3, was GaZn2) 2.79 4.81 -3.29 -3.11 -3.44 0.51", "O 76 (GaZn3) 2.91 -2.79 -2.67 -2.49 -2.80 0.72", "O 120 (Zn4) 3.01 2.20 -1.90 1.82 -1.95 0.97", "O 111 (Zn4) 3.11 -1.51 -1.43 -1.43 -1.41 0.31", "O 78 (GaZn3) 3.27 -2.46 -2.26 -2.16 -2.41 0.66", "Zn 44 (4 O) 3.38 19.8 28.3 28.8 28.9 0.58", "O 122 (GaZn2, was GaZn3) 3.46 -2.72 3.43 3.14 3.63 0.92", "O 131 (GaZn2, was GaZn3) 3.60 3.20 4.53 4.21 4.74 0.57", "O 96 (GaZn3) 3.74 2.58 2.69 2.58 2.79 0.29", "O 110 (GaZn2, was Ga2Zn) 3.77 5.36 -4.71 -4.52 -4.85 0.91", "O 72 (GaZn3) 3.82 -1.94 3.07 2.91 3.17 0.92", "Zn 45 (4 O) 3.84 25.0 27.9 28.2 28.3 0.46", "O 135 (GaZn2) 3.92 3.21 3.65 3.41 3.79 0.86", "O 121 (GaZn3, was GaZn2) 3.96 4.53 -3.22 -3.00 -3.40 0.46"]}, "run_times": ["r²SCAN ground state, with core levels and field gradients, in VASP, 2 runs (156 to 157 atoms): 457 to 521 s each on 16 vCPUs (AMD EPYC, Intel Xeon).", "LAK ground state, with core levels and field gradients, in VASP (157 atoms): 922 s on 16 vCPUs (AMD EPYC).", "HSE06 ground state, with core levels and field gradients, in VASP (157 atoms): 3,115 s on 16 vCPUs (AMD EPYC)."]}